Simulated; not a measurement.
{"formula": "NaAg2I3", "space_group": "Cc", "property": "relaxed structure and formation energy", "method": {"name": "r²SCAN+rVV10", "program": "our DFT code"}, "notes": ["A learned potential took the relaxation's first steps, and DFT finished it. No distortion of lower symmetry was looked for, except any that an order of spins or orbitals brings, so the crystal may be unstable against one.", "The values with spin–orbit coupling rest on a further run, with no atom moved. All the others leave it out. In our tests on six compounds, our DFT code and VASP differed by 0.01 eV per atom on average in the coupling's effect on the formation energy.", "The hull is built from a list of measured and predicted phases of these elements, in the same method. Most of those were relaxed by a learned potential and then loosely by DFT, which in a few left the potential's cell as it was.", "In our tests the cohesive energies of 22 transition metals missed by 0.4 eV per atom on average, and a compound carries its elements' errors in proportion.", "A label such as Ag1 counts that element's sites, in the structure's order.", "The formation energy is relative to bcc Na, fcc Ag and solid I₂.", "r²SCAN+rVV10 puts Cu's and Ag's filled d levels too high, so such a compound's gap is typically 1 to 2 eV too narrow, and can close.", "With spin–orbit coupling a gap in r²SCAN+rVV10 is usually too narrow, so it needn't be nearer the real one than the gap without."], "caution": "Some of these results are doubtful; see the notes after them.", "structure": {"cell": {"a": 8.137, "b": 14.326, "c": 8.089, "beta": 108.9}, "sites": [["Na", "4a", 0, 0.0898, 0], ["Ag", "4a", 0.002, 0.254, 0.4937], ["Ag", "4a", 0.0053, 0.4199, 0.9949], ["I", "4a", 0.3688, 0.2359, 0.624], ["I", "4a", 0.3715, 0.4089, 0.1065], ["I", "4a", 0.3932, 0.0827, 0.1251]], "relaxed_in": "r²SCAN+rVV10", "before_relaxation": {"source": "a calculated one from the Alexandria database", "space_group": "Cc", "cell": {"a": 8.306, "b": 14.503, "c": 8.254, "beta": 109.34}, "sites": [["Na", "4a", 0, 0.0901, 0], ["Ag", "4a", 0.0011, 0.2535, 0.4952], ["Ag", "4a", 0.0031, 0.4189, 0.9948], ["I", "4a", 0.367, 0.2356, 0.6265], ["I", "4a", 0.3681, 0.4083, 0.1061], ["I", "4a", 0.3947, 0.0825, 0.1265]]}}, "values": {"formation_energy_eV_per_atom": -0.607, "energy_above_hull_meV_per_atom": 63, "cohesive_energy_eV_per_atom": 2.58, "band_gap_eV": 2.37, "gap_is_direct": true, "least_direct_gap_eV": 2.37, "density_g_per_cm3": 4.61, "volume_Å3_per_atom": 37.17, "magnetic_order": "none", "formation_energy_with_spin_orbit_eV_per_atom": -0.592, "band_gap_with_spin_orbit_eV": 2.19, "least_direct_gap_with_spin_orbit_eV": 2.19, "dimensions_of_bonding": 3, "is_polar": true, "nearest_neighbours_Å": {"Ag–I": 2.82, "Na–I": 3.01}, "neighbours": {"Na": "4 I (2 at 3.01, 1 at 3.02 and 1 at 3.03 Å) [NaI₄ tetrahedron, angles 106 to 115°]", "Ag1": "4 I (3 at 2.83 and 1 at 2.84 Å) [AgI₄ tetrahedron, angles 105 to 113°]", "Ag2": "4 I (1 at 2.82, 2 at 2.83 and 1 at 2.84 Å) [AgI₄ tetrahedron]", "I1": "3 Ag (1 at 2.83 and 2 at 2.84 Å) and 1 Na at 3.01 Å", "I2": "2 Ag at 2.82 and 2.83 Å and 2 Na at 3.01 and 3.02 Å", "I3": "3 Ag at 2.83 Å and 1 Na at 3.03 Å"}, "lowest_mixture_of_other_formulas": [{"formula": "AgI", "space_group": "P6_3mc", "share_of_atoms": 0.667, "formation_energy_eV_per_atom": -0.269, "structure_is_from": "the Materials Project"}, {"formula": "NaI", "space_group": "Fm-3m", "share_of_atoms": 0.333, "formation_energy_eV_per_atom": -1.472, "structure_is_from": "the Materials Project"}], "energy_above_that_mixture_meV_per_atom": 63}, "notes_on_the_results": {"notes": ["Through its 4 I, Na shares corners with 2 Na (Na–I–Na 105°) and 10 Ag. Through its 4 I, each Ag shares corners with 5 Na and 7 Ag (Ag–I–Ag 111 to 115°).", "Learned potentials relaxed some other structures of this formula and put them higher, and DFT didn't calculate them, so one may still be lower. The nearest is in space group Pnma, and is estimated to lie about 50 meV per atom higher.", "The relaxed crystal is itself among the listed phases, one from Alexandria.", "No moments survive from a start with parallel spins.", "The band gap is direct, at Γ."], "on_the_method": {"known_error": "On compounds with a large volume per atom in our tests, it missed measured formation enthalpies by 0.06 eV per atom and volumes by 1.7% on average. Its competing phases and elements may have used any of our builds. Put on one zero, their energies agreed within 0.13 meV per atom in nine of ten, but about one magnetic run in fifty ended in another state."}}, "run_times": {"relaxation_and_ground_state": ["The learned potential PET-MAD, first guess at the structure, which DFT may not use (12 atoms): 17 s on 4 vCPUs (AMD EPYC).", "Our DFT code, r²SCAN+rVV10 single point, 2 runs (12 atoms): 30 s (3×3×3 k-mesh, spin-polarised) and 33 s (20 k-points) on 4 vCPUs (Intel Xeon).", "Our DFT code, r²SCAN+rVV10 relaxation, 2 runs (12 atoms): 17 s (3×3×3 k-mesh, 6 steps) and 18 s (96 k-points, 2 steps) on 16 vCPUs (Intel Xeon).", "Our DFT code, r²SCAN+rVV10 single point with band energies (12 atoms, 3×3×3 k-mesh, bands at 75 k-points): 33 s on 16 vCPUs (Intel Xeon).", "Our DFT code, r²SCAN+rVV10 single point with band energies (12 atoms, 3×3×3 k-mesh, bands at 5 k-points): 26 s on 4 vCPUs (Intel Xeon).", "Our DFT code, r²SCAN+rVV10+SOC single point with band energies, 2 runs (12 atoms, 20 k-points): 19 s (bands at 10 k-points) and 37 s (with a search for the band edges over many further k-points) on 16 vCPUs (Intel Xeon).", "Together these used 40 vCPU-minutes."]}}